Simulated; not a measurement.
{"formula": "La4CoGa12", "space_group": "Im-3m", "property": "magnetic ground state among collinear orders", "method": {"name": "r²SCAN", "program": "dft", "known_error": "On metals of V to Ni other than oxides and halides in our tests, it told rightly whether a magnet has a net moment or is an antiferromagnet in 82 of 96, made strong magnets' net moments 14% too large on average, and gave moments to 13 of 22 that have no magnetic order. Its competing phases and elements may have used any of our builds. Put on one zero, their energies agreed within 0.13 meV per atom in nine of ten, but about one magnetic run in fifty ended in another state."}, "notes": ["The moments are spins alone, and a site's is that within a sphere whose radius is about 0.4 of its atom's shortest bond.", "r²SCAN puts the magnetic metals Cr, Fe and Co too low in energy beside many of their compounds, so one that has been made can seem unstable, most of all where that element is among its competing phases.", "Plain r²SCAN's moments in the antiferromagnetic metals that we tested were about right where the measured ones are large, but 1 to 2 μB too high where those are about 2 μB or less. Plain r²SCAN also gives moments, small or large, to many metals that have no magnetic order."], "caution": "Some of these results are doubtful; see the notes after them.", "values": {"magnetic_order": "antiferromagnetic", "kind_of_order_is_decided_in_this_method": false, "net_moment_μB_per_formula_unit": 0.0, "site_moments_μB": {"Co": [0.79, -0.79]}, "list_of_orders": [{"order": "the ground state's order (spins opposed in half of the Co–Co pairs at 7.67 Å)", "energy_meV_per_magnetic_atom": -7.2}, {"order": "spins opposed in all of the Co–Co pairs at 7.67 Å", "energy_meV_per_magnetic_atom": -4.0}, {"order": "parallel spins (0.5 μB on Co)", "energy_meV_per_magnetic_atom": -2.5}, {"order": "no moments", "energy_meV_per_magnetic_atom": 0}]}, "structure": {"cell": {"a": 8.853}, "sites": [["La", "8c", 0.25, 0.25, 0.25], ["Co", "2a", 0, 0, 0], ["Ga", "12d", 0.25, 0, 0.5], ["Ga", "12e", 0.2848, 0, 0]], "relaxed_in": "r²SCAN", "starting_structure": "a guess, made by putting other elements into a known structure and scaling its cell"}, "ground_state": {"method": "r²SCAN", "program": "dft", "energy_above_hull_meV_per_atom": 130}, "notes_on_the_results": {"notes": ["By their coarse meshes of k-points, the list's energies can be several meV off.", "The magnetic order is undecided, since the lowest states are too close to rank with confidence. The values are for one of them. Spins are opposed in half of the Co–Co pairs at 7.67 Å and in 2/3 at 8.85 Å. The spins form alternating (110) layers, 6.3 Å apart. Only some starts reach its moments, and DFT often gives such a metal moments that the real one lacks, so this one's may not be real.", "This is the lowest state found from five collinear starts. The list's distances and energies, per Co, are from rougher runs with fewer k-points, on the structure relaxed from parallel spins. With the two compared states relaxed and with the full k-points, this state lies 2.7 meV per Co below the state without moments."]}}